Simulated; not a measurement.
{"formula": "LaAu3Al", "space_group": "P6_3/mmc", "property": "optical response and colour of a metal", "method": {"name": "r²SCAN", "program": "dft", "known_error": "In our tests on 21 metals, its reflectance near 633 nm missed the measured one by 4 percentage points in the median, but by 19 to 28 in copper, TiN and AuAl₂, and in an earlier test by 38 in VN."}, "notes": ["The spectrum is that of independent particles, without local fields or spin–orbit coupling. The free electrons' damping isn't calculated, but taken as 0.1 eV. The transitions between bands are smeared by 0.1 eV, and their lifetimes, which would smooth peaks and dips, are left out.", "A reflectance is a flat surface's at normal incidence, and the colour is that of its mirror reflection in daylight. They and ε are means over polarisations. The film is free-standing and has that mean ε, and the sunlight is AM1.5G. The sphere is far smaller than the wavelength, and a value for a range is a mean over photon energy.", "r²SCAN puts the filled d bands of Au too high, so any transitions from them begin too low, in a true metal by some tenths of an eV. r²SCAN misplaces the f levels of La, so the transitions from or to them are unreliable.", "The lowest plasmon is taken as the first energy at which ε₁ rises through zero with an ε₂ under 2, or under 5 if that zero is sharp. The strongest peak of energy loss can lie far higher. Over 8 eV ε₁ often grazes zero, so the plasmon can be many eV wide, and another zero could have counted. Its energy hasn't been tested against measurement."], "values": {"unscreened_plasma_energy_of_free_electrons_eV": 4.45, "least_unscreened_plasma_energy_over_polarisations_eV": 4.31, "polarisation_of_plasmon_and_onset": "none, as they are those of the mean ε", "lowest_plasmon_eV": 11.17, "interband_onset_eV": null, "reflectance_percent": {"450 nm": 53, "550 nm": 58, "633 nm": 61, "650 nm": 62}, "permittivity_at_633_nm": {"ε1": -7.7, "ε2": 17}, "interband_ε2": {"0.5 eV": 82, "0.75 eV": 55, "1 eV": 34, "1.25 eV": 23, "1.5 eV": 20, "2 eV": 16, "3 eV": 11, "5 eV": 5.8}, "plasmonic_quality_−ε1/ε2_at_633_nm": 0.45, "colour_CIELAB": {"L*": 81, "a*": 2, "b*": 5, "C*": 5}, "sunlight_absorbed_by_an_opaque_piece_percent": 36, "daylight_through_a_10_nm_film_percent": 29, "width_of_hyperbolic_range_eV": 0.0, "absorption_of_a_small_sphere_in_water_um2_per_um3": {"400 to 700 nm": 20, "700 to 1350 nm": 5.4}, "mean_interband_ε2_from_800_to_2500_nm": 39}, "structure": {"cell": {"a": 6.62, "c": 5.645}, "sites": [["La", "2c", "1/3", "2/3", 0.25], ["Au", "6h", 0.809, 0.618, 0.25], ["Al", "2a", 0, 0, 0]], "relaxed_in": "r²SCAN", "starting_structure": "a calculated one from the Alexandria database"}, "ground_state": {"method": "r²SCAN", "program": "dft", "energy_above_hull_meV_per_atom": 62, "magnetic_order": "none"}, "notes_on_the_results": {"notes": ["The free electrons' plasma energy is 4.45 eV (4.3 across c and 4.7 along c). With the transitions between bands, the lowest plasmon lies at 11.17 eV, where the mean ε₁ rises through zero and ε₂, with the free electrons' part, is 1.1.", "The mean ε₂ of the transitions between bands is already over 1 at 0.3 eV, the lowest energy that is looked at, so no onset is given. A clear window, in which it stays under 1 just above the plasmon, is looked for only where the plasmon lies under 5 eV.", "At 633 nm, depending on the polarisation, it reflects 63% across c and 59% along c, a contrast of 3 points by the unrounded values.", "The absorption of a small sphere of it in water has no strong, clear peak between 0.5 and 5 eV, but rises to 82 μm² per μm³ by 5 eV. The sphere's plasmon needs ε₁ near −3.5 and a small ε₂.", "From 4.35 eV to 4.65 eV, ε₁ is negative for one polarisation and positive for another, and that is the widest of several such stretches. But to count as hyperbolic it has to be larger in size than ε₂ in both, and no such range is 0.05 eV wide. Within that stretch it comes nearest at 4.56 eV, where ε is −0.83 + 7.0i across c and 0.94 + 7.4i along c."]}, "run_times": {"this_property": ["r²SCAN single point with independent-particle optics (10 atoms, 392 k-points, 158 bands, k·p interpolation between the k-points): 72 s on 4 vCPUs (AMD EPYC)."]}}